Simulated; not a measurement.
{"formula": "Be2Ge2As3P", "space_group": "C2", "property": "Seebeck coefficient against doping and temperature", "of": {"carriers": "holes"}, "method": {"name": "Boltzmann equation at a constant relaxation time, on HSE06's bands with spin–orbit coupling, as our own script fitted them to its levels and r²SCAN's", "program": "The DFT code and BoltzTraP2 26.3.1", "known_error": "In our tests on 16 doped crystals with gaps under 1 eV in r²SCAN, it missed 66 measured coefficients by 20 μV/K in the median, and nine in ten by under 70."}, "notes": ["Each mass is that of one parabolic band with as many holes and the same conductivity or Seebeck coefficient.", "The values without an axis are for grains of all orientations side by side. In so low a symmetry the axes are the conductivity's principal ones, which are found anew at each doping and temperature.", "While one sign of carrier conducts, the coefficient depends on how the relaxation time changes with energy, and not on its length. The second set of values has scattering in proportion to the density of states, which in doped crystals missed measurements by more, nearly always falling short, and sometimes had the wrong sign.", "Doping only moves the Fermi level in the static crystal's bands, which is crude at 10²¹ per cm³. Phonon drag and polarons are left out, and whether the crystal can be so doped or so heated isn't calculated."], "structure": {"cell": {"a": 11.984, "b": 5.35, "c": 5.342, "beta": 116.46}, "sites": [["Be", "4c", 0.1216, 0, 0.8631], ["Ge", "4c", 0.1235, 0.4864, 0.379], ["As", "2a", 0, 0.7696, 0], ["As", "4c", 0.2501, 0.2428, 0.2199], ["P", "2b", 0, 0.2189, 0.5]], "relaxed_in": "r²SCAN", "starting_structure": "a calculated one from the Open Quantum Materials Database"}, "values": {"net_doping_per_cm3": [1e+18, 1e+19, 1e+20, 1e+21], "seebeck_coefficient_microvolt_per_K": {"300 K": [391, 217, 99, 35], "600 K": [534, 341, 176, 68], "900 K": [612, 416, 234, 97]}, "seebeck_coefficient_with_scattering_by_density_of_states_microvolt_per_K": {"300 K": [289, 119, 46, 18], "600 K": [420, 232, 96, 34], "900 K": [502, 308, 144, 50]}, "seebeck_coefficient_by_axis_microvolt_per_K": {"best conducting": {"300 K": [377, 203, 93, 32], "600 K": [519, 328, 166, 63], "900 K": [598, 403, 223, 91]}, "second": {"300 K": [397, 224, 99, 35], "600 K": [538, 344, 175, 68], "900 K": [612, 417, 233, 97]}, "third": {"300 K": [424, 247, 110, 39], "600 K": [563, 368, 194, 74], "900 K": [637, 441, 254, 105]}}, "conductivity_over_relaxation_time_1e18_per_ohm_m_s": {"300 K": [0.083, 0.78, 7.0, 63], "600 K": [0.073, 0.72, 6.8, 62], "900 K": [0.068, 0.68, 6.6, 61]}, "conductivity_over_relaxation_time_by_axis_1e18_per_ohm_m_s": {"best conducting": {"300 K": [0.13, 1.2, 9.4, 73], "600 K": [0.1, 0.99, 8.9, 72], "900 K": [0.09, 0.89, 8.4, 71]}, "second": {"300 K": [0.08, 0.77, 7.2, 64], "600 K": [0.073, 0.72, 7.0, 63], "900 K": [0.069, 0.69, 6.8, 62]}, "third": {"300 K": [0.038, 0.39, 4.4, 52], "600 K": [0.043, 0.43, 4.5, 52], "900 K": [0.046, 0.46, 4.7, 52]}}, "undoped_seebeck_coefficient_microvolt_per_K": {"600 K": 76, "900 K": 62}, "undoped_seebeck_coefficient_with_scattering_by_density_of_states_microvolt_per_K": {"600 K": 196, "900 K": 93}, "undoped_seebeck_coefficient_by_axis_microvolt_per_K": {"best conducting": {"600 K": 129, "900 K": 81}, "second": {"600 K": -4, "900 K": 9}, "third": {"600 K": 102, "900 K": 114}}, "undoped_conductivity_over_relaxation_time_1e18_per_ohm_m_s": {"600 K": 2.4e-05, "900 K": 0.0028}, "undoped_conductivity_over_relaxation_time_by_axis_1e18_per_ohm_m_s": {"best conducting": {"600 K": 3.1e-05, "900 K": 0.0035}, "second": {"600 K": 2.6e-05, "900 K": 0.003}, "third": {"600 K": 1.5e-05, "900 K": 0.0019}}, "undoped_carriers_of_each_sign_per_cm3": {"600 K": 170000000000000.0, "900 K": 2.2e+16}, "fermi_level_below_the_valence_band_top_eV": {"300 K": [-0.04, 0.03, 0.14, 0.42], "600 K": [-0.16, -0.04, 0.11, 0.41], "900 K": [-0.32, -0.13, 0.07, 0.4]}, "conductivity_mass_in_electron_masses": {"300 K": [0.34, 0.36, 0.4, 0.45], "600 K": [0.39, 0.39, 0.41, 0.45], "900 K": [0.41, 0.41, 0.43, 0.46]}, "seebeck_mass_in_electron_masses": {"300 K": [0.45, 0.52, 0.76, 1.2], "600 K": [0.69, 0.71, 0.83, 1.2], "900 K": [0.84, 0.85, 0.92, 1.2]}, "highest_power_factor_over_relaxation_time_1e10_W_per_m_K2_s": {"300 K": 8.1, "600 K": 29, "900 K": 58}, "doping_at_that_power_factor_per_cm3": {"300 K": 8e+20, "600 K": 8e+20, "900 K": 9e+20}, "seebeck_coefficient_at_that_power_factor_microvolt_per_K": {"300 K": 41, "600 K": 78, "900 K": 100}, "with_a_coefficient_of_at_least_100_microvolt_per_K": {"highest_power_factor_over_relaxation_time_1e10_W_per_m_K2_s": {"300 K": 6.8, "600 K": 28}, "doping_at_that_power_factor_per_cm3": {"300 K": 1e+20, "600 K": 4e+20}, "seebeck_coefficient_at_that_power_factor_microvolt_per_K": {"300 K": 100, "600 K": 100}}, "gap_of_these_bands_eV": 1.24}, "ground_state": {"method": "r²SCAN", "program": "dft", "energy_above_hull_meV_per_atom": 3, "magnetic_order": "none"}, "notes_on_the_results": {"notes": ["The bands are r²SCAN's, corrected by a fit to HSE06's own levels at 53 k-points. Near the edges the fit misses a point that is left out of it by about 3 meV, on average.", "The bands have a gap of 1.24 eV, against a gap of 0.85 eV in r²SCAN with spin–orbit coupling.", "Within 0.3 eV of their top, the valence bands have maxima at Γ (one valley) and at Γ (one valley, 0.07 eV lower).", "The sums count the calculated bands' states within 1.2 eV of the band edges, with BoltzTraP2's limit on the Fermi function's argument (fd._FD_XMAX) set to 60. For the second set, our script finds the mean squared velocity at each energy in bins of 0.005 meV, on up to eight randomly shifted k-meshes.", "BoltzTraP2 interpolated the bands from 609 k-points that symmetry leaves distinct, and misses further points near the edges by about 1 meV. As a check, the sums were repeated with those further points in the interpolation, with other random shifts. That changes the given tables of Seebeck coefficients and conductivities by 2% or less, with a coefficient's size taken as at least 86 μV/K and at most 500.", "The undoped values hang on the gap, and the coefficient above all on the assumption that electrons and holes have the same relaxation time. At 600 and 900 K they hold only for a perfect crystal, since a real one's defects can outnumber so few carriers. At 300 K so few carriers cross the gap that they aren't given.", "The highest power factor is sought among the dopings of 10¹⁷ to 10²¹ per cm³ that give the coefficient the carriers' own sign, and leave the Fermi level within 0.5 eV of the gap. At 300 and 600 K its coefficient is under 100 μV/K in size, so the carriers' own conduction of heat would leave a poor thermoelectric.", "The remaining notes are on the crystal's structure and ground state.", "At its size, the gap in r²SCAN is typically 20 to 40% too narrow, by our tests, and can be under half the real one."]}, "run_times": {"this_property": ["r²SCAN+SOC single point with band energies, 8 runs (8 atoms, 135 k-points): from 14 s (bands at 22 k-points) to 33 s (bands at 129 k-points) on 16 vCPUs (AMD EPYC), summing to 3.3 min.", "Gaussian-process model of a hybrid's correction to the bands, 3 runs: 2 s each on 4 vCPUs (AMD EPYC), summing to 6 s.", "HSE06+SOC single point with band energies, 2 runs (8 atoms, 32 k-points, light settings): 1.9 min (bands at 18 k-points) and 2.7 min (bands at 22 k-points) on 16 vCPUs (AMD EPYC).", "BoltzTraP2, band interpolation and Boltzmann transport, 2 runs (8 atoms, 14 bands): 59 s (645 irreducible k-points) and 74 s (609 irreducible k-points) on 4 vCPUs (AMD EPYC).", "BoltzTraP2, band interpolation and search for valleys (8 atoms, 14 bands, 609 irreducible k-points): 32 s on 4 vCPUs (AMD EPYC).", "Together these used 2.3 vCPU-hours."]}}